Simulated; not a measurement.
{"fragment": "AlH(CH3)2", "formula": "AlC2H7", "face": "Al₃Ti(110)", "about": "Part of a network of reactions for the thermal atomic layer deposition of Al3Ti on itself. The slab was cut from the crystal at rev-vdW-DF2's lattice (a = 3.833, c = 8.610 Å), and is 8.1 Å thick, with its lowest 57% of atoms held and Al outermost. In rev-vdW-DF2 it had the lowest surface energy of 23 endings of 9 low-index faces that aren't polar, each in its smallest cell, at chemical potentials midway between those of the film's equilibria with its two neighbouring solids. In rev-vdW-DF2's tests of this slab with Cl, CO and an adatom, a finer k-mesh than the energies' moved an energy of adsorption by up to 0.03 eV (1.9%), a wider cell (where the site was the same) by 0.007 eV (0.5%), and more held layers by 0.07 eV (4.5%), where the percentages are of those energies' mean size.", "method": "Plane-wave PAW DFT. rev-vdW-DF2 made the structures and vibrations, from starts that learned potentials proposed, and r²SCAN+rVV10, optB88-vdW and RPBE are single points on those structures. optB88-vdW is close kin to rev-vdW-DF2, so their agreement shows little, and RPBE has no dispersion, so it binds large fragments too weakly. A star marks what is adsorbed. Each fragment is alone in its cell on a clean face, where a film that grows is crowded and rough. Energies are electronic, with no zero-point energy unless they say so. The slab is Al66Ti18, with its lowest 48 atoms held, in a cell of 1.40 nm² by 25 Å, with a dipole correction. Its k-mesh is 2×2 shifted for structures and 3×3 shifted for energies, which are extrapolated from a Gaussian smearing of 0.2 eV. Each energy had a search for lower electronic states. rev-vdW-DF2's also tested for a magnet, and the other methods have spin only where it found one. Free molecules and solids were relaxed in rev-vdW-DF2 too, in cells and meshes of their own, and each method has one cutoff for them and the slab. Atoms count as bonded within 1.22 times the sum of their covalent radii plus 0.1 Å, and hollows of different stacking aren't told apart. Wavenumbers are with the slab held still, so by the reduced mass the stretch of a bond to one of its atoms is too low, by up to about half where that atom is much the lighter.", "search": "The learned potential PET-MAD relaxed 112 starts, which were made by bringing the free molecule down onto the face, and as that could put its centre on the slab, 48 more that were docked. It then tried 64 changes to the lowest. Another learned potential relaxed 144 more starts. DFT relaxed 6 of the proposed structures.", "known_errors": ["Against 9 binding energies of H, O and small molecules on Ru, Rh and Ir, derived from measurements, the mean absolute error was 0.33 eV (29% of the mean size) in rev-vdW-DF2, 0.49 (43%) in r²SCAN+rVV10, 0.33 (29%) in optB88-vdW and 0.29 (25%) in RPBE. In rev-vdW-DF2, all of them were too strong. RPBE's error is mostly that of NH₃ and two alkanes, which it binds too weakly or not at all. In rev-vdW-DF2, 7 differences between them of over 0.2 eV (0.61 on average) were 25% off, and 100% had the right sign. So rev-vdW-DF2 missed our pass mark (0.2 eV and 25%, with differences under 50% off and 85% right in sign). Trends between faces are barely tested. No measured case had a halogen, a precursor or a large ligand, or was on Mo or a compound.", "In all 26 whole reactions that were checked against tabulated enthalpies (of metal halides, carbonyls and RuO₄), all four methods put the way from the gaseous precursor to the film too far uphill, by a mean 1.6 to 1.9 eV a molecule (47% to 57% of the mean size). Their spread doesn't show this error, and how it's shared among the steps is unknown.", "A random 75 early fragments were searched again, about three times as hard and from another seed. In rev-vdW-DF2 that found a state over 0.1 eV lower (3% of a mean formation energy) in 6 of them, by at most 0.8 eV. The larger ones among them had had about 50 to 65 starts on PET-MAD, where later ones have 112."], "adsorption_energy_eV": {"reaction": "AlH(CH3)2(g) → AlH(CH3)2*", "rev-vdW-DF2": -1.48, "r²SCAN+rVV10": -1.7, "optB88-vdW": -1.43, "RPBE": -0.81, "range": "0.89 eV, 66% of their mean size (0.27 eV without RPBE)", "signs": "agree"}, "formation_energy_eV": {"reaction": "Al(solid) + 2 CH4(g) → AlH(CH3)2* + 0.5 H2(g)", "rev-vdW-DF2": 0.31, "r²SCAN+rVV10": 0.25, "optB88-vdW": 0.18, "RPBE": 1.01, "range": "0.83 eV, 190% of their mean size (0.13 eV without RPBE)", "signs": "agree"}, "desorption": {"about": "Whole, by detailed balance with an ideal gas, assuming that every collision sticks with no barrier, on 15 sites a nm². It may react sooner. The adsorbate's atoms vibrate harmonically on a rigid slab, with imaginary modes and those under 50 cm⁻¹ raised to that, which understates the entropy of what is loosely bound.", "°C": [200, 300, 400], "rev-vdW-DF2_zero_point_change_on_adsorbing_eV": 0.05, "free_energy_of_adsorption_at_10_Pa_eV": {"rev-vdW-DF2": [-0.11, 0.16, 0.43], "r²SCAN+rVV10": [-0.34, -0.06, 0.21], "optB88-vdW": [-0.06, 0.21, 0.48], "RPBE": [0.56, 0.83, 1.1]}, "log10_rate_constant_per_s": {"rev-vdW-DF2": [2.8, 5.4, 7.2], "r²SCAN+rVV10": [0.5, 3.4, 5.5], "optB88-vdW": [3.4, 5.8, 7.6], "RPBE": [10.0, 11.3, 12.2], "range": [9.5, 7.9, 6.7], "range_without_RPBE": [2.9, 2.4, 2.1]}}, "in_rev-vdW-DF2": {"bonded": "Al to 2 Al and 1 Ti; C to 1 Al; H to 1 Al", "bonds_to_the_slab_Å": {"Al1–Al(s)": [2.63, 2.64], "Al1–Ti(s)": [2.78], "C2–Al(s)": [2.13], "H10–Al(s)": [1.73]}, "own_bonds_Å": {"Al1–C2": 2.36, "Al1–C6": 1.97, "Al1–H10": 1.81}, "bader_charge_e": -1.11, "bader_charges_e": {"Al1": 1.26, "C2": -0.84, "C6": -0.7}, "work_function_eV": {"clean": 4.3, "with_it": 4.23}, "d_band_centre_of_the_bonded_atoms_when_clean_eV": 1.23, "largest_move_of_a_slab_atom_Å": 0.17, "wavenumbers_cm-1": "52 93 102 109 118 173 191 206 253 383 543 578 615 640 647 660 1076 1173 1186 1356 1383 1387 1395 1407 2914 2918 2968 2988 3001 3004", "poses_and_their_eV_above_it_on_the_structures_mesh": [["Al to 2 Al and 1 Ti; C to 1 Al; H to 1 Al", 0.0], ["Al to 2 Al and 1 Ti; H to 1 Ti", 0.32]], "structure_Å": "Al1 0.00 0.00 1.47; C2 -1.49 -1.63 2.28; H3 -0.69 -1.57 3.03; H4 -2.35 -1.04 2.65; H5 -1.79 -2.69 2.32; C6 0.10 1.06 3.13; H7 0.91 1.81 3.07; H8 0.28 0.45 4.02; H9 -0.85 1.62 3.28; H10 1.26 -1.28 1.73; Ti(s) -0.07 0.42 -1.28; Al(s) -1.48 -1.74 0.16; Al(s) 1.38 -1.76 0.07"}, "doubts": ["Some of these results are doubtful; see the notes after them."], "notes_on_the_results": {"doubts": ["In DFT 2 of its 6 starts didn't stay whole, and the lowest of those became AlH(CH3)* + CH3*, so this minimum may be a high and short-lived one, whose energy is no guide to how strongly the face binds it."]}, "run_times": ["a search for a fragment's poses with the learned potential PET-MAD (94 atoms): 1,845 s on 16 vCPUs (Intel Xeon).", "relaxations with a learned potential, and not DFT (94 atoms): 30 s on one shared H100.", "rev-vdW-DF2 relaxation of a slab, 7 runs (84 to 94 atoms): 22 to 401 s each on 16 vCPUs (AMD EPYC, Intel Xeon).", "rev-vdW-DF2 single point on a slab, with a search for lower electronic states, 3 runs (84 to 94 atoms): 16 to 236 s each on 16 vCPUs (AMD EPYC).", "r²SCAN+rVV10 single point on a slab, with a search for lower electronic states, 2 runs (84 to 94 atoms): 87 to 96 s each on 16 vCPUs (AMD EPYC).", "optB88-vdW single point on a slab, with a search for lower electronic states, 2 runs (84 to 94 atoms): 23 to 56 s each on 16 vCPUs (AMD EPYC).", "RPBE single point on a slab, with a search for lower electronic states, 2 runs (84 to 94 atoms): 21 to 31 s each on 16 vCPUs (AMD EPYC).", "rev-vdW-DF2 force constants of an adsorbate by finite differences in the DFT code, 2 runs (94 atoms): 329 to 454 s each on 16 vCPUs (AMD EPYC)."]}